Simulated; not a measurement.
{"formula": "Mg2MnN2", "space_group": "C2/m", "property": "magnetic ordering temperature, exchange couplings and magnons", "method": {"name": "r²SCAN linear response, with a classical Monte Carlo", "program": "The DFT code and UppASD 6.0.2"}, "notes": ["The spins are turned slightly, with all the electrons free to relax, and the energy is mapped on E = −Σ J e·e over pairs of unit vectors, so a positive J favours parallel spins.", "The magnons are from linear spin-wave theory without anisotropy.", "The Curie–Weiss temperature is much rougher than an ordering temperature, and can have the wrong sign where couplings compete.", "A coupling's neighbours are the number of such pairs that an atom of its first site has, on average.", "With the same couplings, quantum spins S would have mean-field and Curie–Weiss temperatures (S + 1)/S times as large as these classical ones.", "The remaining notes are on the crystal's structure and ground state.", "r²SCAN can choose the wrong magnetic order, or give one to a crystal that really has none."], "caution": "Some of these results are doubtful; see the notes after them.", "values": {"neel_temperature_K": 619, "mean_field_temperature_K": 963, "curie_weiss_temperature_K": -412, "model_keeps_the_order": true, "magnon_bandwidth_meV": 174, "fastest_magnon_speed_km_per_s": 58, "slowest_magnon_speed_km_per_s": 18, "mean_spins_with_what_they_induce_μB": {"Mn": 3.4}, "chief_couplings": [{"pair": "Mn–Mn", "distance_Å": 2.72, "neighbours": 1, "spins": "opposed", "J_meV": -76.5}, {"pair": "Mn–Mn", "distance_Å": 3.41, "neighbours": 2, "spins": "opposed", "J_meV": -41.1}, {"pair": "Mn–Mn", "distance_Å": 4.24, "neighbours": 2, "spins": "parallel", "J_meV": 30.1}, {"pair": "Mn–Mn", "distance_Å": 5.04, "neighbours": 2, "spins": "opposed", "J_meV": -2.2}, {"pair": "Mn–Mn", "distance_Å": 5.04, "neighbours": 2, "spins": "opposed", "J_meV": -0.4}, {"pair": "Mn–Mn", "distance_Å": 6.69, "neighbours": 1, "spins": "opposed", "J_meV": -1.9}, {"pair": "Mn–Mn", "distance_Å": 6.69, "neighbours": 1, "spins": "opposed", "J_meV": 1.7}, {"pair": "Mn–Mn", "distance_Å": 6.9, "neighbours": 2, "spins": "opposed", "J_meV": -2.1}]}, "structure": {"cell": {"a": 9.769, "b": 4.241, "c": 6.203, "beta": 112.93}, "sites": [["Mg", "4i", 0.0114, 0, 0.2287], ["Mg", "4i", 0.3319, 0, 0.9286], ["Mn", "4i", 0.3487, 0, 0.4002], ["N", "4i", 0.1791, 0, 0.1064], ["N", "4i", 0.4972, 0, 0.7206]], "relaxed_in": "r²SCAN", "starting_structure": "a calculated one from the Materials Project"}, "ground_state": {"method": "r²SCAN", "program": "dft", "energy_above_hull_meV_per_atom": 64, "magnetic_order": "antiferromagnetic"}, "notes_on_the_results": {"notes": ["In this calculation it is an insulator, with a gap of 0.33 eV. That is judged on a k-mesh, between whose points so narrow a gap may close.", "All of one atom's couplings add up to: Mn +249 meV. In such a sum each counts as positive where it favours this order. The model fades them out between 7 and 14 Å, and each sum is of the faded ones, though the chief couplings are given whole. In the model, parallel spins lie 178 meV per spin above this order, with the structure held.", "In the model this order is stable against every small turn, so no spiral, canting or other order lies lower.", "The response is on a k-mesh of 240 points, with a smearing of 0.05 eV.", "For Cr, Mn, Fe and Ni, r²SCAN's couplings are usually too strong (judging by Alaei et al., arXiv:2504.15764). Classical spins order too low, which partly hides that in the temperature.", "The remaining notes are on the crystal's structure and ground state.", "Without a U, the gap in r²SCAN of a compound with moments on an open d shell can be several times too narrow."]}, "run_times": {"this_property": ["r²SCAN single point (10 atoms, 135 k-points, spin-polarised, light settings): 16 s on 4 vCPUs (AMD EPYC).", "r²SCAN single point with exchange couplings (10 atoms, 240 k-points, spin-polarised): 3.8 min on 16 vCPUs (Intel Xeon).", "UppASD, classical Heisenberg Monte Carlo temperature scan with the model's ground state and spin waves (2 spins and 191 couplings per cell, supercells of some thousands of spins): 2.7 min on 2 vCPUs (AMD EPYC).", "Together these used 68 vCPU-minutes."]}}